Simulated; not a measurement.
{"formula": "Au2TiAl", "space_group": "P4/mmm", "property": "orbital make-up of the electronic states", "method": {"name": "r²SCAN, with Löwdin's projections of the states", "program": "our DFT code", "known_error": "In our tests on 61 crystals, our DFT code and VASP agreed within 0.05 eV on a centre and 1 point on a share nine times in ten, but another choice of orbitals often changes a share by 10 to 60% of itself, and typically moves a centre by 0.1 eV, or by 0.3 for an early metal's d and 0.7 for a metal's p."}, "notes": ["Our DFT code projects the states on free atoms' orbitals, made orthogonal by Löwdin's method, and our own script averages over energy, so counts and shares are approximate.", "A shell's centre is the mean energy of the middle 80% of its filled states, over all its element's atoms, and its marks are the means around their 10% and 90% points. Its count includes its share of the bonds, so a formally empty shell has one too.", "Energies are from the Fermi level, and states are counted down to −12 eV, or −17 for Ti 3d and Al 3p. A shell may have gaps between its marks, so its centre is a mean and needn't be a level. Weight in a distant band can pull a mark far out, and the centre too.", "Densities of states are of both spins, and are converged to about 5%, except beside narrow peaks and in dips. Those at the Fermi level are averaged over about 0.1 eV, so beside a steep edge they take in its tail.", "The rest of the states lies in shells that aren't named, such as most elements' outer s, or in no orbital, as between the atoms. Most metals' empty p shells aren't projected on, so their neighbours' counts and shares take in part of that weight.", "These states are calculated without spin–orbit coupling, which would split Au 5d.", "The remaining notes are on the crystal's structure and ground state.", "r²SCAN can give a metal moments that are too large, or that the real one lacks, and can choose the wrong order."], "caution": "The crystal's structure or ground state is in some doubt; see the notes after the results.", "structure": {"cell": {"a": 3.066, "c": 7.009}, "sites": [["Au", "2g", 0, 0, 0.2666], ["Ti", "1c", 0.5, 0.5, 0], ["Al", "1d", 0.5, 0.5, 0.5]], "relaxed_in": "r²SCAN", "starting_structure": "a calculated one from the Alexandria database"}, "values": {"filled_shells": {"Au 5d": {"electrons_per_atom": 9.6, "centre_eV": -5.6, "lower_mark_eV": -7.0, "upper_mark_eV": -3.9}, "Ti 3d": {"electrons_per_atom": 2.9, "centre_eV": -1.75, "lower_mark_eV": -5.7, "upper_mark_eV": -0.3}, "Al 3p": {"electrons_per_atom": 2.5, "centre_eV": -4.85, "lower_mark_eV": -8.8, "upper_mark_eV": -0.8}}, "states_at_the_fermi_level_per_eV_per_atom": 0.47, "mean_states_per_eV_per_atom_in_ranges_from_the_fermi_level": {"−1.5 to 0 eV": 0.54, "−0.3 to 0 eV": 0.46, "0 to 0.3 eV": 0.52, "0 to 1.5 eV": 0.65}, "shares_at_the_fermi_level_percent": {"Ti 3d": 58, "Al 3p": 14, "Au 5d": 11, "the rest": 17}, "states_at_the_fermi_level_per_eV_per_atom_of_its_element": {"Au 5d": 0.099, "Ti 3d": 1.1, "Al 3p": 0.27}}, "ground_state": {"method": "r²SCAN", "program": "our DFT code", "energy_above_hull_meV_per_atom": 63, "magnetic_order": "ferromagnetic", "kind_of_order_is_decided_in_this_method": false}, "notes_on_the_results": {"notes": ["Within 1.5 eV of the Fermi level the density of states, per eV and atom and averaged over about 0.1 eV, is highest (1.00) at the upper end of that range. Within 1.5 eV of the Fermi level it is lowest (0.42) at +0.50 eV.", "The remaining notes are on the crystal's structure and ground state.", "Another structure of this formula, one from the Materials Project in space group Fm-3m, lies 22 meV per atom below the crystal.", "The magnetic order is undecided, since the lowest states are too close to rank with confidence."]}, "run_times": {"this_property": ["Our DFT code, r²SCAN single point with density of states (4 atoms, 720 k-points, 4,410-point k-mesh for the density of states, spin-polarised): 52 s on 4 vCPUs (Intel Xeon)."]}}